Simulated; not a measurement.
{"property": "capture of carriers at a defect's level", "host": "wurtzite GaN", "formula": "GaN", "space_group": "P6_3mc", "defect": "Os on a site of Ga", "symbol": "Os_Ga", "level": "(+2/+1)", "series": ["Capture at the levels of Os_Ga in wurtzite GaN", "Capture at the (+2/+1) level of Os_Ga in wurtzite GaN, alone and with a neighbouring defect", "Capture at the (+2/+1) level of defects on a site of Ga in wurtzite GaN", "Capture at the (+2/+1) level of Os on a cation's site, in several hosts"], "method": "Every value is calculated by DFT, and not measured, in our plane-wave PAW DFT code. Each is under its method's name: the screened hybrid HSE06; DD-r²SCAN, which is r²SCAN with a share of 1/ε∞ = 0.184 of unscreened exact exchange; the middle-range hybrid HISS; or plain r²SCAN, whose gap is too narrow. The cell has 156 sites, on r²SCAN's lattice, with one mean-value k-point and smooth cutoffs centred on 480 eV (HSE06 and HISS) and 540 eV (DD-r²SCAN and r²SCAN). Each charge's start came from a search of many sites, shapes and spins in r²SCAN and HSE06. HSE06 relaxed those starts. To find two states that a downhill path joins, one charge's structure is then given the other charge and relaxed. Each method relaxed both states at those spins, and followed each along the line through the minima, with closed shells kept unpolarised. Lower electronic states were searched for at both minima's structures, and not at the other points. The points take a looser SCF tolerance than the default, which moved a test's energy by under 0.2 meV. Where the carrier leaves its orbital on the defect, the difference of the two curves is extended as a straight line. Levels have Kumagai and Oba's correction (Phys. Rev. B 89, 195205), and count from that method's own band edges. The ions beyond the cell are added, as a second vibration that a point charge displaces, to the relaxation energies, Huang–Rhys factors, light, barriers and cross-sections. Cross-sections follow Alkauskas, Yan and Van de Walle (Phys. Rev. B 90, 075202), on each method's anharmonic curves. All take HSE06's electron–phonon coupling with the bands within 26 meV of the edge, uncorrected for the cell's charge, and a point charge's Sommerfeld factor at HSE06's harmonic mean mass. That analysis is by our own code. There is no spin–orbit coupling, dispersion term, vibrational entropy or narrowing of the gap by vibrations.", "lab_check": {"result": "This kind missed most of the marks that were set before it was compared with measurements. Only its levels passed. The figures are HSE06's, mostly for Si, Ge and GaN, and no gate oxide or silicon nitride was checked.", "levels": "Passed in HSE06 and DD-r²SCAN, and missed in the other two. 55 of 57 were found, and missed by 0.13 eV on average (10% of the gap), and by up to 0.67. DD-r²SCAN's missed by 0.13, HISS's by 0.18 and r²SCAN's by 0.28. Differences within a host missed by 0.14 eV, which is 90% of their mean size, though those over 0.2 eV had the right sign in 93% of pairs. The only three in oxides (Ga₂O₃ and ZnO) were all about 0.4 eV too shallow (34 to 71% of their depth). HSE06's gaps of GaN and AlN are 8% too narrow, and the other hybrids' 5 to 16% too wide. Oxides' gaps may be further off.", "relaxation_energies": "Missed. 20 were too large by 0.17 eV on average (53% of the measured mean), as an offset and not a factor, and the other hybrids' were larger still. In GaN about 0.07 eV of that comes from how the measured ones are defined. Changes within a host were good to 28%, and those over 0.1 eV had the right sign in 96% of pairs. Ten phonon energies were 37% too low, largely as they leave out the ions beyond the cell.", "light": "Missed. All 16 energies were too low, by 0.45 eV on average (17%; DD-r²SCAN's missed by 12% and HISS's by 11%) and by up to 1.3 in ZnO, though changes over 0.2 eV within a host all had the right sign. Ten widths in GaN were within 11% on average, but their order was unreliable.", "cross_sections": "Missed badly. 30 of 44 got a value. The 16 that release under three times their relaxation energy were off by a median factor of 10, and by up to 10⁵. The other 14 were off by a median factor of about 6,000, and by up to 10¹⁰ or more, nearly all too low, as were all 7 at attractive centres.", "barriers": "Missed. The cross-sections' own had a value for only 11, which missed by 0.02 eV on average, or as much as their size. Of the 16 classical barriers on the curves, 8 were under 0.1 eV, and the rest were 0.12 to 2.3 eV. So a high barrier or a small cross-section here doesn't show that the real capture is slow."}, "known_error": "A random sample, of 69 levels of 25 defects, was repeated in HSE06 in a cell about twice as large, at one k-point. In gaps over 2 eV the levels moved by 0.3% of the gap on average, the relaxation energies by 1.5% of their mean and the barriers by 5% of theirs. In narrower gaps those were 1.3%, 7% and 27%, the last mostly in a few cases. Cross-sections typically moved under twofold, but at worst by over 10⁵ (in Ge). By the later, fuller set of those repeats, about one in nine distances between the minima, and one in seven Huang–Rhys factors, moved by 10% or more. Searching 26 crossings in all coordinates changed their barriers by about 20% of their mean, and lowered 5 by over 0.1 eV. In a small cell, VASP's HSE06 repeated 172 sums of the two relaxation energies to 0.3% of their mean in the wider gaps, and to 0.5% in the narrower. In one more it ended in another electronic state, and was 55% higher. A barrier that rests on an extended curve is rough. Searching 47 defects again, with three times the random moves, found a state that was over 0.1 eV lower at 5 of their 154 stable charges (3%), all in oxides.", "definitions": "Q is the mass-weighted distance along the straight line from the higher charge's minimum (x = 0) to the lower's (x = 1). A charge's relaxation energy is its energy at the other's structure above its own minimum. Its phonon energy is from the cell's curvature along Q about that minimum, and its Huang–Rhys factor counts the phonons in its relaxation. A barrier on the curves is the least classical energy at which the two states meet, with the carrier at its band's edge. Tunnelling or a crossing off the line can make a real activation energy far lower, and a repulsive centre's field adds to it. Marcus's is (released − λ)²/4λ, for the mean relaxation energy λ, where the two are within twofold. A capture is inverted if it releases more than the final charge's relaxation energy. Light's energies are vertical ones, between the level and that band's edge. They're given where they lie in the gap and both charges keep the carrier on the defect, and don't show that it glows. A width is at half height, for a Gaussian. It takes one vibration along the line for all those in the cell, and so is narrower than they would give wherever soft and stiff ones both take part. A cross-section is for direct capture by many phonons alone, into one final structure, and is the coefficient over √(3kT/m), with the density-of-states mass. It leaves out capture through excited or hydrogen-like states, other vibrations, Auger capture and light, so a real one can be far larger. The carrier is taken to be in its band, though many oxides trap holes by themselves. A host's atom between the sites, with an empty site beside it, has sometimes just swung aside by about 1 Å, with its bonds whole. A small v is a vacancy.", "band_gap_eV": {"HSE06": 3.21, "DD-r²SCAN": 3.69, "HISS": 4.06, "r²SCAN": 2.36}, "level_above_valence_band_eV": {"HSE06": 1.02, "DD-r²SCAN": 1.24, "HISS": 1.23, "r²SCAN": 0.64}, "distance_between_the_minima_u½Å": {"HSE06": 1.36, "DD-r²SCAN": 1.36, "HISS": 1.4, "r²SCAN": 1.3}, "longest_move_of_an_atom_Å": {"HSE06": 0.07, "DD-r²SCAN": 0.07, "HISS": 0.07, "r²SCAN": 0.07}, "part_of_each_relaxation_energy_from_ions_beyond_the_cell_eV": 0.14, "states": [{"charge": 2, "net_spin_μB": 1, "structure_in_HSE06": "One Os lies on a 4-fold site of Ga, with 4 N at 1.88 to 1.96 Å.", "relaxation_energy_eV": {"HSE06": 0.51, "DD-r²SCAN": 0.51, "HISS": 0.57, "r²SCAN": 0.45}, "phonon_energy_meV": {"HSE06": 41, "DD-r²SCAN": 42, "HISS": 43, "r²SCAN": 40}, "Huang_Rhys_factor": {"HSE06": 10.0, "DD-r²SCAN": 10.0, "HISS": 11.0, "r²SCAN": 9.2}}, {"charge": 1, "net_spin_μB": 0, "structure_in_HSE06": "One Os lies on a 4-fold site of Ga, with 4 N at 1.95 to 2.02 Å.", "relaxation_energy_eV": {"HSE06": 0.52, "DD-r²SCAN": 0.53, "HISS": 0.59, "r²SCAN": 0.46}, "phonon_energy_meV": {"HSE06": 41, "DD-r²SCAN": 42, "HISS": 44, "r²SCAN": 40}, "Huang_Rhys_factor": {"HSE06": 11.0, "DD-r²SCAN": 11.0, "HISS": 12.0, "r²SCAN": 9.6}}], "electron_capture": {"reaction": "Os_Ga(+2) + e⁻ → Os_Ga(+1)", "centre": "attractive", "energy_released_eV": {"HSE06": 2.2, "DD-r²SCAN": 2.45, "HISS": 2.83, "r²SCAN": 1.73}, "Marcus's_barrier_eV": {"HSE06": 1.38, "DD-r²SCAN": 1.76, "HISS": 2.18, "r²SCAN": 0.89}, "emitted_light_eV": {"HSE06": 1.68, "DD-r²SCAN": 1.91, "HISS": 2.24, "r²SCAN": 1.27}, "its_width_at_0_K_eV": {"HSE06": 0.4, "DD-r²SCAN": 0.4, "HISS": 0.43, "r²SCAN": 0.38}, "absorbed_light_that_frees_the_carrier_eV": {"HSE06": 2.7, "DD-r²SCAN": 2.96, "HISS": 3.4, "r²SCAN": 2.18}, "doubts_on_the_cross_section": "In HSE06 the capture releases over three times its relaxation energy, where one vibration gives far too little, and other routes usually take over. The coupling along the line is very weak, as it is where symmetry forbids it, so other vibrations, or a band just past the edge, may carry the capture. The coupling is that of one of several orbitals of nearly the same energy, so the carrier's own may differ. An attractive centre often captures much faster through its hydrogen-like states.", "direct_multiphonon_cross_section_at_300_K_cm²": {"HSE06": "under 1e-24", "DD-r²SCAN": "under 1e-24", "HISS": "under 1e-24", "r²SCAN": 1.5e-23}, "in_HSE06": {"coupling_eV_per_u½Å": 0.0008, "coupling_taken_at": "Os_Ga(+1)", "Sommerfeld_factor_at_300_K": 15.0}}, "hole_capture": {"reaction": "Os_Ga(+1) + h⁺ → Os_Ga(+2)", "centre": "repulsive", "energy_released_eV": {"HSE06": 1.02, "DD-r²SCAN": 1.24, "HISS": 1.23, "r²SCAN": 0.64}, "barrier_rests_on_an_extended_curve_in": "HSE06, DD-r²SCAN, HISS and r²SCAN", "barrier_on_the_curves_eV": {"r²SCAN": 0.02}, "Marcus's_barrier_eV": {"HSE06": 0.12, "DD-r²SCAN": 0.25, "HISS": 0.18, "r²SCAN": 0.02}, "emitted_light_eV": {"HSE06": 0.51, "DD-r²SCAN": 0.73, "HISS": 0.66, "r²SCAN": 0.19}, "its_width_at_0_K_eV": {"HSE06": 0.38, "DD-r²SCAN": 0.39, "HISS": 0.4}, "absorbed_light_that_frees_the_carrier_eV": {"HSE06": 1.54, "DD-r²SCAN": 1.78, "HISS": 1.82, "r²SCAN": 1.1}, "doubts_on_the_cross_section": "The coupling along the line is very weak, as it is where symmetry forbids it, so other vibrations, or a band just past the edge, may carry the capture.", "direct_multiphonon_cross_section_at_300_K_cm²": {"HSE06": 6.3e-22, "DD-r²SCAN": 4.8e-23, "HISS": 1.7e-22, "r²SCAN": 6.7e-21}, "its_range_among_the_hybrids_in_decades": 1.1, "in_HSE06": {"coupling_eV_per_u½Å": 0.0005, "coupling_taken_at": "Os_Ga(+2)", "Sommerfeld_factor_at_300_K": 0.0056, "coefficient_at_300_K_cm³_per_s": 6.3e-15, "cross_section_cm²": {"150 K": 8.3e-23, "450 K": 2e-21}, "its_activation_energy_near_300_K_eV": 0.08}}, "agreement_between_methods": {"the_level_lies": {"in the gap's lower half": "HSE06, DD-r²SCAN, HISS and r²SCAN"}, "the_lower_barrier_on_the_curves_is": {"the hole's": "HSE06, DD-r²SCAN, HISS and r²SCAN"}, "the_electron's_capture_is": {"inverted": "HSE06, DD-r²SCAN, HISS and r²SCAN"}, "the_hole's_capture_is": {"inverted": "HSE06, DD-r²SCAN, HISS and r²SCAN"}, "range_of_λ_among_the_hybrids_as_percent_of_its_mean": 13}, "atoms_in_HSE06": {"orbital_that_takes_the_carrier": "By Löwdin's projections at x = 0.5 and one k-point, which can make like atoms differ, it has 60% on Os1 (mostly d), 6% on N1 (mostly p), 6% on N2 (mostly p) and 5% on N4 (mostly p), and 2% on the half of the atoms that is furthest from the defect.", "bonds_and_near_distances_that_change_most_Å_from_+2_to_+1": ["Ga1–N1 2.059 → 1.990", "Ga2–N2 2.057 → 1.990", "N1–Os1 1.881 → 1.947", "N2–Os1 1.882 → 1.946", "N1–Ga4 2.045 → 1.985", "Ga3–N2 2.044 → 1.984"], "columns": "atom | place at x = 0, in Å from the defect's middle | move to x = 1, in Å | moments at x = 0 and 1, in μB | Bader charges likewise", "nearest_atoms": ["Os1 | 0.00 0.00 0.00 | -0.05 -0.03 -0.01 | 0.61 0.00 | 1.68 1.44", "N2 | 1.53 -0.96 -0.52 | 0.04 0.00 -0.02 | 0.06 0.00 | -1.44 -1.49", "N3 | -1.61 -0.93 -0.54 | -0.06 -0.03 -0.01 | 0.03 0.00 | -1.45 -1.49", "N4 | -0.06 -0.03 1.96 | 0.01 0.01 0.05 | 0.05 0.00 | -1.45 -1.50", "Ga1 | -0.05 1.84 -2.58 | 0.00 0.00 0.04 | 0.01 0.00 | 1.69 1.69", "Ga2 | 1.56 -0.96 -2.58 | 0.01 0.00 0.04 | 0.01 0.00 | 1.69 1.69", "Ga3 | 3.21 0.00 0.12 | -0.03 -0.01 0.00 | 0.01 0.00 | 1.69 1.68", "Ga4 | 1.61 2.78 0.12 | -0.03 -0.02 -0.01 | 0.01 0.00 | 1.69 1.68"]}, "curves_in_HSE06": {"columns": "x | Q in u½Å | the cell's energy in eV above its own minimum, of Os_Ga(+2) | of Os_Ga(+1). Brackets mark a point that the curve leaves out, as one charge's electrons are changing their state there or before it, and a dash one that wasn't obtained.", "points": ["-2.58 | -3.52 | 2.603 | 4.804", "-1.91 | -2.60 | 1.404 | 3.168", "-1.26 | -1.72 | 0.604 | 1.914", "-0.61 | -0.84 | 0.143 | 0.980", "0.00 | 0.00 | 0.000 | 0.376", "0.25 | 0.34 | 0.023 | 0.212", "0.50 | 0.68 | 0.092 | 0.094", "0.75 | 1.02 | 0.206 | 0.024", "1.00 | 1.36 | 0.362 | 0.000", "1.61 | 2.19 | (0.857) | 0.140", "2.26 | 3.08 | – | 0.601", "2.92 | 3.98 | – | 1.402", "3.61 | 4.92 | – | 2.603"]}, "host_crystal": {"primitive_cell_Å": ["3.1839 0.0000 0.0000", "-1.5920 2.7574 0.0000", "0.0000 0.0000 5.1846"], "supercell_matrix": [[3, -1, 1], [-2, -3, 2], [1, -2, -2]], "nearest_image_Å": 12.6, "means_over_directions_in_r²SCAN": {"optical_permittivity": 5.43, "static_permittivity": 9.95, "mean_longitudinal_optical_phonon_meV": 91}, "masses_of_one_band_and_valley_in_HSE06": {"electron": {"density_of_states": 0.2, "harmonic_mean": 0.2}, "hole": {"density_of_states": 1.4, "harmonic_mean": 0.51}}}, "run_times": ["HSE06 relaxation and search for lower electronic states in our DFT code, 3 runs (156 atoms): 35 to 36 s each on one H200.", "HSE06 in our DFT code: both charges' relaxations, the points of both curves, and the searches for lower electronic states (156 atoms): 206 s on one H200.", "HSE06 relaxation of the perfect supercell, and band edges in the primitive cell, in our DFT code (156 atoms): 19 s on one H200.", "HSE06 electron–phonon couplings with the band edges in our DFT code (156 atoms): 136 s on one H200.", "DD-r²SCAN in our DFT code: both charges' relaxations, the points of both curves, and the searches for lower electronic states (156 atoms): 335 s on one H200.", "DD-r²SCAN relaxation of the perfect supercell, and band edges in the primitive cell, in our DFT code (156 atoms): 14 s on one H200.", "HISS in our DFT code: both charges' relaxations, the points of both curves, and the searches for lower electronic states (156 atoms): 428 s on one H200.", "HISS relaxation of the perfect supercell, and band edges in the primitive cell, in our DFT code (156 atoms): 28 s on one H200.", "r²SCAN in our DFT code: both charges' relaxations, the points of both curves, and the searches for lower electronic states (156 atoms): 927 s on 32 vCPUs (Intel Xeon).", "r²SCAN relaxation of the perfect supercell, and band edges in the primitive cell, in our DFT code (156 atoms): 72 s on 32 vCPUs (Intel Xeon)."]}